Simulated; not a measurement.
{"formula": "C16H16ClMnN2O3", "space_group": "P2_1", "property": "relaxed structure and formation energy", "method": {"name": "r²SCAN+rVV10", "program": "dft", "known_error": "On molecular and organic crystals with hydrogen in our tests, none with a Hubbard U, it put 14 formation energies 0.1 eV per atom below their measured enthalpies, and made volumes 5% too small, on average. Its competing phases and elements may have used any of our builds. Put on one zero, their energies agreed within 0.13 meV per atom in nine of ten, but about one magnetic run in fifty ended in another state."}, "notes": ["The hull is built from a list of measured and predicted phases of these elements, in the same method. Most of those were relaxed by a learned potential and then loosely by DFT, which in a few left the potential's cell as it was.", "In our tests the cohesive energies of 22 transition metals missed by 0.4 eV per atom on average, and a compound carries its elements' errors in proportion.", "The formation energy leaves out zero-point energy, which matters with so much hydrogen.", "The cohesive energy is relative to free atoms, and not to free molecules.", "An organic compound can lie far above the hull and still keep, since its bonds change only over high barriers.", "The groups are judged by their atoms' distances, and leave out bonds to metals.", "A label such as N1 counts that element's sites, in the structure's order.", "Our list of phases has no other structure of this formula, so none was compared.", "Without a U, the gap in r²SCAN+rVV10 of a compound with moments on an open d shell can be several times too narrow.", "r²SCAN+rVV10 can choose the wrong magnetic order, or give one to a crystal that really has none."], "values": {"formation_energy_eV_per_atom": -0.276, "energy_above_hull_meV_per_atom": 183, "cohesive_energy_eV_per_atom": 4.98, "band_gap_eV": 1.7, "gap_is_direct": false, "least_direct_gap_eV": 1.71, "density_g_per_cm3": 1.65, "volume_Å3_per_atom": 9.64, "magnetic_order": "antiferromagnetic", "kind_of_order_is_decided_in_this_method": true, "net_moment_μB_per_formula_unit": 0.0, "covalent_groups_of_non_metals_per_formula_unit": {"C16H14N2O2": 1, "H2O": 1}, "dimensions_of_bonding": 0, "is_polar": true, "nearest_neighbours_Å": {"H–O": 0.97, "H–C": 1.08, "N–C": 1.29, "C–O": 1.31, "C–C": 1.38, "Mn–O": 1.9, "Mn–Cl": 2.47}, "neighbours": {"N1 and N2": "2 C (1 at 1.29 and 1 at 1.46 Å) (122° apart) and 1 Mn at 1.97 to 1.98 Å", "H1, H4, H5, H6, H7, H8, H9, H10, H11, H12, H13, H14, H15 and H16": "1 C at 1.08 to 1.09 Å", "H2 and H3": "1 O at 0.97 Å, facing 1 O at 1.89 to 1.94 Å (O–H···O 147 to 150°)", "Mn": "3 O (1 at 1.90, 1 at 1.91 and 1 at 2.36 Å), 2 N at 1.97 and 1.98 Å and 1 Cl at 2.47 Å [MnO₃N₂Cl octahedron, uneven bonds, angles 83 to 99°]", "C1 and C14": "1 H at 1.09 Å, 1 N at 1.29 Å and 1 C at 1.43 to 1.44 Å (N–C–C 125°)", "C2 and C13": "3 C at 1.41 to 1.44 Å", "C3 and C10": "1 O at 1.31 to 1.32 Å and 2 C at 1.41 to 1.43 Å", "C4, C5, C7, C8, C9, C12, C15 and C16": "1 H at 1.08 to 1.09 Å and 2 C at 1.38 to 1.41 Å (C–C–C 119 to 121°)", "C6 and C11": "2 H at 1.09 Å (108 to 110° apart), 1 N at 1.46 Å and 1 C at 1.52 Å (N–C–C 106 to 108°)", "O1 and O3": "1 C at 1.31 to 1.32 Å and 1 Mn at 1.90 to 1.91 Å (C–O–Mn 127 to 128°)", "O2": "2 H at 0.97 Å (101° apart) and 1 Mn at 2.36 Å", "Cl": "1 Mn at 2.47 Å"}, "lowest_mixture_of_other_formulas": [{"formula": "C", "share_of_atoms": 0.372}, {"formula": "CH4", "space_group": "I-43m", "share_of_atoms": 0.192, "formation_energy_eV_per_atom": -0.258, "structure_is_from": "the Materials Project"}, {"formula": "NH3·H2O", "space_group": "Pbca", "share_of_atoms": 0.179, "formation_energy_eV_per_atom": -0.675}, {"formula": "NH4Cl", "space_group": "P-43m", "share_of_atoms": 0.154, "formation_energy_eV_per_atom": -0.706, "structure_is_from": "the Materials Project"}, {"formula": "MnO(OH)", "space_group": "P2_1/c", "share_of_atoms": 0.103, "formation_energy_eV_per_atom": -1.754, "structure_is_from": "the Materials Project"}], "energy_above_that_mixture_meV_per_atom": 183}, "structure": {"cell": {"a": 10.218, "b": 6.585, "c": 11.558, "beta": 104.72}, "sites": [["N", "2a", 0.1078, -0.0031, 0.283], ["N", "2a", 0.3076, 0.0458, 0.474], ["H", "2a", 0.0037, 0.8572, 0.1293], ["H", "2a", 0.0554, 0.5572, 0.5263], ["H", "2a", 0.0566, 0.0371, 0.5855], ["H", "2a", 0.1235, 0.7509, 0.397], ["H", "2a", 0.1393, 0.5079, 0.0367], ["H", "2a", 0.1561, 0.1449, 0.8128], ["H", "2a", 0.1758, 0.6959, 0.2657], ["H", "2a", 0.2391, 0.7066, 0.667], ["H", "2a", 0.289, 0.7866, 0.132], ["H", "2a", 0.2939, 0.1086, 0.0218], ["H", "2a", 0.3616, 0.6749, 0.8794], ["H", "2a", 0.3703, 0.7426, 0.4567], ["H", "2a", 0.3789, 0.9135, 0.3386], ["H", "2a", 0.4415, 0.9368, 0.625], ["H", "2a", 0.4848, 0.3567, 0.9553], ["H", "2a", 0.4893, 0.0747, 0.8132], ["Mn", "2a", 0.1679, 0.2359, 0.3853], ["C", "2a", 0.021, -0.002, 0.1806], ["C", "2a", 0.0572, 0.6704, 0.8722], ["C", "2a", 0.0618, 0.8529, 0.8073], ["C", "2a", 0.1406, 0.6497, 0.9888], ["C", "2a", 0.1499, 0.008, 0.8634], ["C", "2a", 0.1768, 0.811, 0.3338], ["C", "2a", 0.2248, 0.8053, 0.0425], ["C", "2a", 0.2286, 0.9855, 0.9793], ["C", "2a", 0.2936, 0.5682, 0.7001], ["C", "2a", 0.2907, 0.4087, 0.6187], ["C", "2a", 0.32, 0.8684, 0.4013], ["C", "2a", 0.3626, 0.5493, 0.819], ["C", "2a", 0.3637, 0.2277, 0.6615], ["C", "2a", 0.3726, 0.0595, 0.5849], ["C", "2a", 0.4317, 0.3704, 0.8618], ["C", "2a", 0.433, 0.2131, 0.7832], ["O", "2a", 0.0081, 0.3789, 0.3044], ["O", "2a", 0.0355, 0.1075, 0.5088], ["O", "2a", 0.222, 0.4354, 0.5071], ["Cl", "2a", 0.3105, 0.3463, 0.2529]], "relaxed_in": "r²SCAN+rVV10", "before_relaxation": {"source": "a measured one from the Crystallography Open Database", "space_group": "P2_1", "cell": {"a": 10.418, "b": 6.627, "c": 11.733, "beta": 106.29}, "sites": [["N", "2a", 0.11, 0, 0.2852], ["N", "2a", 0.3074, 0.048, 0.4765], ["H", "2a", 0.0078, 0.879, 0.1386], ["H", "2a", 0.039, 0.5763, 0.5265], ["H", "2a", 0.0449, 0.0287, 0.5654], ["H", "2a", 0.1321, 0.7474, 0.3871], ["H", "2a", 0.1331, 0.5337, 0.0289], ["H", "2a", 0.148, 0.1288, 0.8182], ["H", "2a", 0.1803, 0.7185, 0.2693], ["H", "2a", 0.2416, 0.6795, 0.6754], ["H", "2a", 0.2754, 0.7968, 0.119], ["H", "2a", 0.2829, 0.0943, 0.0136], ["H", "2a", 0.3592, 0.6452, 0.8761], ["H", "2a", 0.3652, 0.7604, 0.454], ["H", "2a", 0.373, 0.9096, 0.3481], ["H", "2a", 0.4359, 0.9559, 0.6189], ["H", "2a", 0.4805, 0.3504, 0.9431], ["H", "2a", 0.4843, 0.0899, 0.8095], ["Mn", "2a", 0.1686, 0.2386, 0.3879], ["C", "2a", 0.0221, 0.0013, 0.1826], ["C", "2a", 0.0561, 0.6749, 0.87], ["C", "2a", 0.0605, 0.8517, 0.8075], ["C", "2a", 0.1362, 0.6545, 0.9861], ["C", "2a", 0.145, 0.008, 0.861], ["C", "2a", 0.1784, 0.8133, 0.334], ["C", "2a", 0.2207, 0.8108, 0.0396], ["C", "2a", 0.2251, 0.9875, 0.9771], ["C", "2a", 0.2909, 0.5598, 0.7026], ["C", "2a", 0.2931, 0.405, 0.6233], ["C", "2a", 0.32, 0.8734, 0.4032], ["C", "2a", 0.3607, 0.5394, 0.8218], ["C", "2a", 0.3652, 0.2299, 0.6631], ["C", "2a", 0.3753, 0.0619, 0.5861], ["C", "2a", 0.4328, 0.3643, 0.8616], ["C", "2a", 0.4351, 0.2096, 0.7822], ["O", "2a", 0.0109, 0.3789, 0.3075], ["O", "2a", 0.0393, 0.0986, 0.5068], ["O", "2a", 0.2211, 0.4339, 0.509], ["Cl", "2a", 0.3066, 0.3489, 0.2594]]}}, "measured": ["Measured at 160 K: a = 10.418 Å, b = 6.627 Å, c = 11.733 Å and β = 106.29° (Acta Crystallographica C, 2002; COD 2012632). The relaxed volume is 3.3% smaller. In the measured cell, the relaxed fractional coordinates put every atom but H within 0.10 Å of its measured place, and every H within 0.24 Å. A measured place of H is often rough, above all where it was found with X-rays, which hardly see H and put it too near the atom that it is bonded to."], "notes_on_the_results": {"notes": ["DFT reaches this structure both by itself and after a learned potential has taken the relaxation's first steps. No distortion of lower symmetry was looked for, except any that an order of spins or orbitals brings, so the crystal may be unstable against one.", "The strongest bonds, judged by their lengths, form separate MnC₁₆O₃N₂H₁₆Cl groups, and the shortest contact between those is H–O at 1.89 Å. Between atoms other than H it is O–O at 2.76 Å.", "The formation energy is relative to N₂ molecules, H₂ molecules, antiferromagnetic δ-Mn (lower in r²SCAN+rVV10 than its usual form), graphite, O₂ molecules and Cl₂ molecules.", "The band gap is indirect, from Γ to the zone-boundary point k = (0.5, 0.5, 0). The least direct gap lies at the zone-boundary point k = (0.5, 0.5, −0.5). Here k is in the reciprocal axes of the conventional cell."]}, "run_times": {"relaxation_and_ground_state": ["The learned potential PET-OMat, first guess at the structure, which DFT may not use (78 atoms): 64 s on 4 vCPUs (AMD EPYC).", "r²SCAN+rVV10 single point, 14 runs (spin-polarised): from 13 s (78 atoms, 12 k-points, light settings) to 49 s (156 atoms, 6 k-points, light settings) on 16 vCPUs, summing to 5.1 min.", "r²SCAN+rVV10 relaxation, 5 runs (78 atoms, spin-polarised): from 29 s (18 k-points, 2 steps) to 1.7 min (12 k-points, 15 steps) on 16 vCPUs (AMD EPYC), summing to 5.1 min.", "r²SCAN+rVV10 single point with band energies, 2 runs (78 atoms, 54 k-points, spin-polarised): 1.9 min (bands at 84 k-points) and 3.3 min (bands at 76 k-points) on 16 vCPUs (AMD EPYC).", "Together these used 4.2 vCPU-hours."]}}